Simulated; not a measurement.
{"formula": "RhZnSn", "space_group": "P4/nmm", "property": "electric field gradients and quadrupole couplings", "method": {"name": "r²SCAN", "program": "dft", "known_error": "In our tests on 74 crystals, 83 quadrupole couplings of various elements lay typically 10% from the measured ones, and within 25% four times in five, though small ones can be far off."}, "notes": ["The gradients are for atoms at rest. Vzz is the tensor's principal value of largest size. A coupling is the size of eQVzz/h, for the isotope's tabulated quadrupole moment Q (Stone, IAEA, INDC(NDS)-0833, 2021).", "Spin–orbit coupling is left out, which can move the gradients at and beside Sn. In our tests it moved some heavy elements' by next to nothing, and Bi's in Bi₂Se₃ by over half."], "caution": "Some of these results are doubtful; see the notes after them.", "values": {"sites": {"Rh": {"Vzz_1e21_V_per_m2": -6.04, "asymmetry": 0.0}, "Zn": {"Vzz_1e21_V_per_m2": -1.19, "asymmetry": 0.0, "Vzz_axis": "along c", "isotope": "67Zn", "quadrupole_coupling_size_MHz": 3.52, "highest_NQR_line_MHz": 1.06}, "Sn": {"Vzz_1e21_V_per_m2": 0.8, "asymmetry": 0.0}}}, "structure": {"origin_choice": 2, "cell": {"a": 3.636, "c": 7.626}, "sites": [["Rh", "2c", 0.25, 0.25, 0.2578], ["Zn", "2a", 0.75, 0.25, 0], ["Sn", "2c", 0.25, 0.25, 0.6295]], "relaxed_in": "r²SCAN", "starting_structure": "a calculated one from the Alexandria database"}, "ground_state": {"method": "r²SCAN", "program": "dft", "energy_above_hull_meV_per_atom": 78, "magnetic_order": "none"}, "notes_on_the_results": {"notes": ["At Rh and Sn, a coarser mesh of k-points may change the gradient by up to a quarter, or by 0.04 × 10²¹ V/m² where it is small."]}, "run_times": {"this_property": ["r²SCAN single point with electric field gradients (6 atoms, 4,046 k-points): 14 s on 16 vCPUs (AMD EPYC).", "r²SCAN single point with electric field gradients (6 atoms, 1,960 k-points): 25 s on 4 vCPUs (AMD EPYC).", "Together these used 5.4 vCPU-minutes."]}}